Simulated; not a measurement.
{"formula": "NaCrBr4", "space_group": "C2/m", "property": "magnetic ground state among collinear orders", "method": {"name": "r²SCAN+U+rVV10 (U = 1 eV on Cr)", "program": "dft", "known_error": "On oxides and halides with a U in our tests, it told rightly whether a magnet has a net moment or is an antiferromagnet in 158 of 184, missed measured ordered moments by 0.3 μB on average, and gave an order to 10 of 11 that really have none. Its competing phases and elements may have used any of our builds. Put on one zero, their energies agreed within 0.13 meV per atom in nine of ten, but about one magnetic run in fifty ended in another state."}, "notes": ["The moments are spins alone, and a site's is that within a sphere whose radius is about 0.4 of its atom's shortest bond.", "A label such as Br1 counts that element's sites, in the structure's order.", "In our tests on five chlorides and bromides, the gap in r²SCAN with a U was up to 1.5 eV too narrow."], "caution": "Some of these results are doubtful; see the notes after them.", "structure": {"cell": {"a": 12.257, "b": 3.772, "c": 7.124, "beta": 102.45}, "sites": [["Na", "2a", 0, 0, 0], ["Cr", "2d", 0, 0.5, 0.5], ["Br", "4i", 0.1186, 0, 0.4048], ["Br", "4i", 0.3754, 0, 0.1724]], "relaxed_in": "r²SCAN+U+rVV10 (U = 1 eV on Cr)", "starting_structure": "a calculated one from the Alexandria database"}, "values": {"magnetic_order": "ferromagnetic", "kind_of_order_is_decided_in_this_method": false, "net_moment_μB_per_formula_unit": 3.0, "magnetisation_T": 0.22, "site_moments_μB": {"Cr": 2.92, "Br1": -0.07}, "list_of_orders": [{"order": "parallel spins", "energy_meV_per_magnetic_atom": 0}, {"order": "spins opposed in none of the Cr–Cr pairs at 3.77 Å, none at 6.41 Å and all at 7.12 Å", "energy_meV_per_magnetic_atom": 0.1}, {"order": "spins opposed in none of the Cr–Cr pairs at 3.77 Å, half at 6.41 Å and none at 7.12 Å", "energy_meV_per_magnetic_atom": 1.1}, {"order": "spins opposed in none of the Cr–Cr pairs at 3.77 Å, all at 6.41 Å and all at 7.12 Å", "energy_meV_per_magnetic_atom": 1.7}, {"order": "spins opposed in all of the Cr–Cr pairs at 3.77 Å, half at 6.41 Å and none at 7.12 Å", "energy_meV_per_magnetic_atom": 24}]}, "ground_state": {"method": "r²SCAN+U+rVV10", "program": "dft", "energy_above_hull_meV_per_atom": 54}, "notes_on_the_results": {"notes": ["By their coarse meshes of k-points, the list's energies can be several meV off.", "The magnetic order is undecided, since the lowest states are too close to rank with confidence. One of them has opposed spins and no net moment, and the values are for another.", "This is the lowest state found from 12 collinear starts. The list's distances and energies, per Cr, are from rougher runs with fewer k-points, on the structure relaxed from parallel spins. With the full k-points, and relaxed only where that promised a gain, the best other state lies within 0.1 meV per Cr of it. The gap depends on the order: in r²SCAN+U+rVV10 and on the same k-points, another state, with opposed spins and no net moment, has a gap that is 0.06 eV wider. In the rougher runs, an opposed order at +2.0 meV per Cr has a gap in r²SCAN+U+rVV10 that is 0.13 eV wider than parallel spins'. The list leaves out further states, from +2.0 up."]}}